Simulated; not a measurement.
{"series": "Guests making the same hops into vacancies of amorphous W₅₀Si₂₀N₃₀, in which only the guest changes", "guest": "Mo", "host": "amorphous W₅₀Si₂₀N₃₀", "what": "One Mo atom on a site of W, hopping into a vacancy of that site's element beside it. A real glass needn't diffuse by vacancies, which can close up, above all when it's warm.", "method": "Plane-wave PAW DFT in our DFT code, in neutral cells at the host's own lattice, with a Gaussian smearing of 0.1 eV and no vibrational terms. r²SCAN relaxed the atoms to about 0.025 eV/Å, and ran climbing-image elastic bands to 0.06, at the one k-point (¼, ¼, ¼) and without the program's default test that a top has only one unstable direction. Its energies are single points with a search for lower electronic states, on a shifted 2×2×2 mesh, with a smooth cutoff centred on 510 eV, and are extrapolated to no smearing. PBEsol and RPBE have the same structures, scaled to the host's volume in that functional, with no relaxation or search of their own, so a very low barrier can come out negative. They start from r²SCAN's state, or for a foreign guest from V to Ni afresh, with a moment on it.", "search": "The learned potential PET-MAD-S 1.6 tried 24 random vacancies, each with up to three of its nearest like atoms. 24 stayed open at both ends of a hop with a barrier, and each took its easiest such hop. r²SCAN ran 12 of them for the host's own atom, and these are among those that it confirmed. So they aren't a fair sample of all its sites, and probably favour that atom over a guest. A guest starts from that atom's band. The potential also relaxed three bowed paths for it, and r²SCAN ran the lowest that went another way, if that was about as low. Other neighbours' hops, and the vacancy's way back round the guest, weren't tried.", "definitions": "The substitution energy is that of exchanging a host atom for the guest, with both elements as reservoirs. It and the binding count from any lower state to which the host relaxed once its atom was put back (host_settled_by_eV). A vacancy's formation energy is against its own element too. The binding is positive where the guest makes the vacancy cheaper to form. The barrier is the path's top over its start. The activation over the host's own atom is the guest's barrier, less that atom's on the same hop and less the binding. An element's reference is its crystal, relaxed in each functional: body-centred cubic Mo; body-centred cubic W. A rate is (kT/h) exp(−barrier/kT), with that prefactor assumed, for a guest that is already at the start. It ignores the hop back, and so is no rate of diffusion. Neighbours lie within 0.45 Å of the sum of the two covalent radii. Charges and volumes are Bader's, and are null where the program warned of unstable basins at or beside the guest, and for Be, whose charges proved erratic. Moments are Hirshfeld's, and in a host that is otherwise no magnet a small one on the cell alone may be an artefact. atoms_near lists those within 3.6 Å of the guest, by their x, y and z from it in Å. band is at the one k-point, and gives each image's distance of the guest from its start in Å, and its energy in eV. Of the other bands, an unfinished one was usually stopped as too high, so its top is no saddle, and one to no well ends under 0.05 eV below its top. band's_warnings are the program's own codes. estimated_change_at_a_relaxed_volume_eV comes from the pressures and the bulk modulus, and isn't included in any value.", "lab_check": "This sort of host hasn't been checked. In metallic glasses, changes between guests in the main method's mean activation over the host's own atom missed those in measured activation energies of diffusion by 105% of their size.", "known_errors": "Sites differ, and one guest's barriers in one host scatter by a median 60% of their mean. A missed path leaves a barrier too high. Twice as many bowed paths from another seed moved 48 barriers by a mean of 0.000 eV (0.0% of their mean size). Going from the one k-point to the mesh moved 1309 barriers of voids and vacancies by a mean of 0.05 eV (5% of their mean size), and a 3×3×3 mesh then moved 16 voids' barriers by a mean of 0.02 eV (1% of their mean size). VASP's r²SCAN, on the same structures, differed from 23 barriers by a mean of 0.005 eV (0.5% of their mean size). The test of a top's order left 13 voids' barriers unchanged, 12 of them in metallic glasses. Three more, in trial cells of nitrides, gave no comparison, as the repeat found a lower start. No larger cell was tried.", "note": "These cells have only 0.4 to 0.9 N beside each Si, against 2.2 to 3.2 in our W–Si–N glasses with more N. So fast a quench may leave too few Si–N bonds, and the effect on these values is untested.", "the_host": {"cells": "3 periodic cells with no surface, chosen from four or five for a low energy and no strong Bragg peak, though so small a cell can be partly ordered or demixed. Learned potentials quenched them from the melt (NEP89, under 1 GPa, at about 8 and 30 K/ps; PET-MAD-S 1.6 at about 200 K/ps), with springs to keep hot anions from pairing. The learned PET-MAD-S 1.6 annealed each briefly and kept whichever of 340 or more local disturbances, swaps of unlike atoms among them, lowered it, and r²SCAN relaxed it to about zero stress. Such a glass can still settle further, and a deposited film can be more porous, less pure or crystalline.", "atoms_in_a_cell": {"N": 33, "Si": 22, "W": 55}, "in_r²SCAN_without_spin": {"density_g_cm3": 13.04, "one_cell's_rough_bulk_modulus_GPa": 250, "states_at_the_Fermi_level_per_eV_and_atom": 0.35, "mean_Bader_charges_e": {"N": -1.6, "Si": 0.22, "W": 0.87}}}, "over_the_hops": {"on_W_sites": {"substitution_energy_eV": {"count": 4, "mean": {"r²SCAN": -0.32, "PBEsol": -0.28, "RPBE": -0.3}, "r²SCAN's_range": [-0.39, -0.26], "r²SCAN's_standard_error": 0.04, "methods'_agreement_beyond_0.05_eV": {"on_each_member's_sign": {"agree": 4, "disagree": 0}, "on_each_pair's_order": {"agree": 4, "disagree": 0, "too_close_to_tell": 2}}}, "binding_to_the_vacancy_eV": {"count": 4, "mean": {"r²SCAN": 0.05, "PBEsol": 0.02, "RPBE": 0.04}, "r²SCAN's_range": [-0.01, 0.11], "r²SCAN's_standard_error": 0.03, "methods'_agreement_beyond_0.05_eV": {"on_each_member's_sign": {"agree": 2, "disagree": 0, "too_close_to_tell": 2}, "on_each_pair's_order": {"agree": 4, "disagree": 0, "too_close_to_tell": 2}}}, "barrier_eV": {"count": 4, "mean": {"r²SCAN": 1.1, "PBEsol": 1.14, "RPBE": 1.05}, "r²SCAN's_range": [0.45, 1.86], "r²SCAN's_standard_error": 0.36, "methods'_agreement_beyond_0.05_eV": {"on_each_member's_sign": {"agree": 4, "disagree": 0}, "on_each_pair's_order": {"agree": 5, "disagree": 1}}}, "activation_over_the_host's_own_atom_eV": {"count": 4, "mean": {"r²SCAN": -0.15, "PBEsol": -0.14, "RPBE": -0.13}, "r²SCAN's_range": [-0.3, -0.02], "r²SCAN's_standard_error": 0.06, "methods'_agreement_beyond_0.05_eV": {"on_each_member's_sign": {"agree": 3, "disagree": 0, "too_close_to_tell": 1}, "on_each_pair's_order": {"agree": 5, "disagree": 0, "too_close_to_tell": 1}}}}}, "hops": [{"hop": 1, "cell": 1, "between_sites_of": "W", "barrier_eV": {"r²SCAN": 0.51, "PBEsol": 0.62, "RPBE": 0.51}, "end_over_start_eV": {"r²SCAN": -0.26, "PBEsol": -0.19, "RPBE": -0.22}, "substitution_energy_eV": {"r²SCAN": -0.39, "PBEsol": -0.34, "RPBE": -0.36}, "binding_to_the_vacancy_eV": {"r²SCAN": 0.11, "PBEsol": 0.08, "RPBE": 0.09}, "activation_over_the_host's_own_atom_eV": {"r²SCAN": -0.22, "PBEsol": -0.18, "RPBE": -0.18}, "barrier_of_the_host's_own_atom_eV": {"r²SCAN": 0.62, "PBEsol": 0.72, "RPBE": 0.6}, "vacancy's_formation_energy_with_no_guest_eV": {"r²SCAN": 0.87, "PBEsol": 1.11, "RPBE": 0.58}, "barrier_in_VASP_on_the_same_structures_eV": {"r²SCAN": 0.5}, "log10_of_the_hop's_rate_per_s": {"100 °C": {"r²SCAN": 6.0, "PBEsol": 4.5, "RPBE": 6.0, "spread": 1.5}, "400 °C": {"r²SCAN": 9.3, "PBEsol": 8.5, "RPBE": 9.4, "spread": 0.9}}, "in_r²SCAN": {"with_no_vacancy": {"distance_from_the_site_Å": 0.0, "neighbours": {"N": {"count": 4, "shortest_Å": 2.13, "mean_Å": 2.2}, "Si": {"count": 3, "shortest_Å": 2.56, "mean_Å": 2.86}, "W": {"count": 6, "shortest_Å": 2.49, "mean_Å": 2.99}}, "charge_e": 0.98, "volume_Å³": 13.7, "moment_μB": 0.0}, "at_the_start": {"neighbours": {"N": {"count": 4, "shortest_Å": 2.07, "mean_Å": 2.21}, "Si": {"count": 2, "shortest_Å": 2.54, "mean_Å": 2.74}, "W": {"count": 4, "shortest_Å": 2.77, "mean_Å": 2.97}}, "charge_e": 1.12, "volume_Å³": 15.3, "moment_μB": 0.3, "cell's_moment_μB": 0.4, "moment's_size_in_each_method_μB": {"r²SCAN": 0.3, "PBEsol": 0.0, "RPBE": 0.0}, "atoms_near": "N -1.83 -0.34 -0.91; N 0.96 -1.45 1.34; N -0.13 1.70 -1.48; N 2.28 0.18 -0.35; Si 0.92 -1.41 -1.91; W -2.03 1.77 -0.63; W 1.92 2.18 -0.14; Si 2.49 -1.48 0.49; W -1.41 -2.42 -1.11; W -3.03 -0.77 0.70; Si 0.25 0.96 -3.06; N -1.04 1.69 2.71; N 2.19 -2.34 -1.05; N -0.54 -3.40 0.49; N 0.50 3.44 0.31"}, "at_the_top": {"neighbours": {"N": {"count": 5, "shortest_Å": 2.12, "mean_Å": 2.35}, "Si": {"count": 1, "shortest_Å": 2.94, "mean_Å": 2.94}, "W": {"count": 6, "shortest_Å": 2.66, "mean_Å": 3.11}}, "charge_e": 1.14, "volume_Å³": 15.0, "moment_μB": 0.0, "atoms_near": "N 0.78 -1.78 0.85; N -0.30 1.22 -1.84; N 2.10 -0.15 -0.82; N -2.00 -0.76 -1.17; W 1.76 1.87 -0.67; N -1.18 1.23 2.08; W -2.20 1.31 -1.12; Si 2.31 -1.82 0.00; W 0.92 1.59 2.32; Si 0.84 -1.71 -2.47; N 0.34 3.12 -0.21; W 1.16 -1.27 2.80; W -1.16 2.98 1.09; Si 0.09 0.58 -3.46; W -3.37 -1.13 0.26"}, "moving_most_across_the_top": "the guest", "at_the_end": {"neighbours": {"N": {"count": 4, "shortest_Å": 2.0, "mean_Å": 2.22}, "W": {"count": 7, "shortest_Å": 2.63, "mean_Å": 3.05}}, "charge_e": 1.15, "volume_Å³": 15.6, "moment_μB": 0.0}, "jump_Å": 1.91, "neighbours_left_behind": 6, "other_atoms_that_moved_over_1_Å": [], "band": [[0.0, 0.0], [0.6, 0.58], [1.0, 0.25], [1.0, 0.12], [1.1, 0.07], [1.3, 0.13], [1.5, -0.15], [1.6, -0.03], [1.9, -0.12]], "band's_warnings": ["neb_end_point"], "moved_with_spin": false, "rise_in_the_cell's_pressure_from_start_to_top_GPa": 0.17, "estimated_change_at_a_relaxed_volume_eV": {"barrier": 0.0}}}, {"hop": 2, "cell": 2, "between_sites_of": "W", "barrier_eV": {"r²SCAN": 1.86, "PBEsol": 1.67, "RPBE": 1.82}, "end_over_start_eV": {"r²SCAN": 1.24, "PBEsol": 1.02, "RPBE": 1.17}, "substitution_energy_eV": {"r²SCAN": -0.26, "PBEsol": -0.23, "RPBE": -0.25}, "binding_to_the_vacancy_eV": {"r²SCAN": 0.0, "PBEsol": 0.03, "RPBE": -0.01}, "activation_over_the_host's_own_atom_eV": {"r²SCAN": -0.3, "PBEsol": -0.27, "RPBE": -0.26}, "barrier_of_the_host's_own_atom_eV": {"r²SCAN": 2.16, "PBEsol": 1.92, "RPBE": 2.09}, "vacancy's_formation_energy_with_no_guest_eV": {"r²SCAN": 1.07, "PBEsol": 1.34, "RPBE": 0.92}, "log10_of_the_hop's_rate_per_s": {"100 °C": {"r²SCAN": -12.2, "PBEsol": -9.7, "RPBE": -11.7, "spread": 2.5}, "400 °C": {"r²SCAN": -0.8, "PBEsol": 0.6, "RPBE": -0.5, "spread": 1.4}}, "in_r²SCAN": {"with_no_vacancy": {"distance_from_the_site_Å": 0.0, "neighbours": {"N": {"count": 1, "shortest_Å": 2.0, "mean_Å": 2.0}, "Si": {"count": 4, "shortest_Å": 2.55, "mean_Å": 2.7}, "W": {"count": 9, "shortest_Å": 2.74, "mean_Å": 3.05}}, "charge_e": 0.55, "volume_Å³": 14.4, "moment_μB": 0.0}, "at_the_start": {"neighbours": {"N": {"count": 1, "shortest_Å": 2.0, "mean_Å": 2.0}, "Si": {"count": 3, "shortest_Å": 2.58, "mean_Å": 2.62}, "W": {"count": 8, "shortest_Å": 2.62, "mean_Å": 3.03}}, "charge_e": 0.58, "volume_Å³": 15.1, "moment_μB": 0.0}, "at_the_top": {"neighbours": {"N": {"count": 2, "shortest_Å": 2.14, "mean_Å": 2.22}, "Si": {"count": 3, "shortest_Å": 2.67, "mean_Å": 2.79}, "W": {"count": 8, "shortest_Å": 2.59, "mean_Å": 3.16}}, "charge_e": 0.79, "volume_Å³": 15.5, "moment_μB": 0.3, "cell's_moment_μB": 0.4, "moment's_size_in_each_method_μB": {"r²SCAN": 0.3, "PBEsol": 0.0, "RPBE": 0.0}, "atoms_near": "N 1.43 -0.71 1.43; N -1.78 0.06 -1.44; W 1.26 1.36 1.81; Si 2.48 -0.99 0.03; Si -0.63 -2.58 -0.44; W -2.57 0.91 0.31; W -0.46 2.79 -0.06; Si -1.11 1.58 2.33; N 0.66 -0.70 -3.04; W 2.35 0.34 -2.38; W 2.53 2.22 -0.44; W 1.31 -2.41 -2.03; Si -2.21 -0.43 2.58; W -2.72 -2.00 0.73; W -1.31 -1.26 -2.97"}, "moving_most_across_the_top": "the guest", "at_the_end": {"neighbours": {"N": {"count": 3, "shortest_Å": 2.05, "mean_Å": 2.13}, "Si": {"count": 2, "shortest_Å": 2.61, "mean_Å": 2.67}, "W": {"count": 9, "shortest_Å": 2.88, "mean_Å": 3.11}}, "charge_e": 1.04, "volume_Å³": 13.9, "moment_μB": 0.0}, "jump_Å": 2.82, "neighbours_left_behind": 8, "other_atoms_that_moved_over_1_Å": [], "band": [[0.0, 0.0], [0.2, 0.17], [0.6, 0.86], [1.3, 1.81], [1.7, 1.81], [2.2, 1.89], [2.6], [2.9, 1.63], [2.8, 1.23]], "moved_with_spin": false, "rise_in_the_cell's_pressure_from_start_to_top_GPa": -1.22, "estimated_change_at_a_relaxed_volume_eV": {"barrier": -0.06}}}, {"hop": 3, "cell": 2, "between_sites_of": "W", "barrier_eV": {"r²SCAN": 0.45, "PBEsol": 0.44, "RPBE": 0.41}, "end_over_start_eV": {"r²SCAN": -0.27, "PBEsol": -0.19, "RPBE": -0.39}, "substitution_energy_eV": {"r²SCAN": -0.26, "PBEsol": -0.21, "RPBE": -0.24}, "binding_to_the_vacancy_eV": {"r²SCAN": -0.01, "PBEsol": -0.12, "RPBE": -0.02}, "activation_over_the_host's_own_atom_eV": {"r²SCAN": -0.02, "PBEsol": -0.04, "RPBE": -0.01}, "barrier_of_the_host's_own_atom_eV": {"r²SCAN": 0.49, "PBEsol": 0.6, "RPBE": 0.44}, "log10_of_the_hop's_rate_per_s": {"100 °C": {"r²SCAN": 6.8, "PBEsol": 7.0, "RPBE": 7.3, "spread": 0.5}, "400 °C": {"r²SCAN": 9.7, "PBEsol": 9.9, "RPBE": 10.1, "spread": 0.4}}, "in_r²SCAN": {"with_no_vacancy": {"distance_from_the_site_Å": 0.0, "neighbours": {"N": {"count": 4, "shortest_Å": 1.97, "mean_Å": 2.06}, "W": {"count": 8, "shortest_Å": 2.72, "mean_Å": 3.03}}, "charge_e": 1.36, "volume_Å³": 12.9, "moment_μB": 0.0}, "at_the_start": {"neighbours": {"N": {"count": 4, "shortest_Å": 1.85, "mean_Å": 2.07}, "W": {"count": 7, "shortest_Å": 2.75, "mean_Å": 3.1}}, "charge_e": 1.46, "volume_Å³": 13.8, "moment_μB": 0.0}, "at_the_top": {"neighbours": {"N": {"count": 3, "shortest_Å": 1.94, "mean_Å": 2.09}, "Si": {"count": 1, "shortest_Å": 2.77, "mean_Å": 2.77}, "W": {"count": 6, "shortest_Å": 2.68, "mean_Å": 3.03}}, "charge_e": 1.13, "volume_Å³": 15.5, "moment_μB": 0.0, "atoms_near": "N 1.29 -1.13 -0.89; N -1.55 1.20 -0.57; N -1.25 -1.62 -1.00; W -2.11 0.86 1.41; Si 1.07 2.08 1.47; W 0.04 -0.86 2.82; W 0.39 -2.86 -0.80; W -0.49 2.95 -0.26; W -1.89 -2.15 0.90; N -0.32 0.31 -3.35; W 3.24 -0.83 -1.11; N 3.11 -1.57 0.75"}, "moving_most_across_the_top": "the guest", "at_the_end": {"neighbours": {"N": {"count": 2, "shortest_Å": 2.04, "mean_Å": 2.08}, "Si": {"count": 2, "shortest_Å": 2.78, "mean_Å": 2.86}, "W": {"count": 8, "shortest_Å": 2.62, "mean_Å": 3.0}}, "charge_e": 0.73, "volume_Å³": 15.9, "moment_μB": 0.0}, "jump_Å": 2.56, "neighbours_left_behind": 7, "other_atoms_that_moved_over_1_Å": [], "band": [[0.0, 0.0], [0.2, -0.01], [0.8, 0.17], [1.1, 0.39], [1.6, -0.01], [1.7, -0.45], [2.1, -0.59], [2.2, -0.45], [2.2, -0.04], [2.5, -0.24], [2.6, -0.34]], "band's_warnings": ["neb_end_point"], "moved_with_spin": false, "rise_in_the_cell's_pressure_from_start_to_top_GPa": -0.86, "estimated_change_at_a_relaxed_volume_eV": {"barrier": -0.02}}}, {"hop": 4, "cell": 3, "between_sites_of": "W", "barrier_eV": {"r²SCAN": 1.59, "PBEsol": 1.84, "RPBE": 1.46}, "end_over_start_eV": {"r²SCAN": -0.36, "PBEsol": -0.17, "RPBE": -0.35}, "substitution_energy_eV": {"r²SCAN": -0.39, "PBEsol": -0.34, "RPBE": -0.36}, "binding_to_the_vacancy_eV": {"r²SCAN": 0.08, "PBEsol": 0.08, "RPBE": 0.08}, "activation_over_the_host's_own_atom_eV": {"r²SCAN": -0.07, "PBEsol": -0.06, "RPBE": -0.06}, "barrier_of_the_host's_own_atom_eV": {"r²SCAN": 1.58, "PBEsol": 1.82, "RPBE": 1.44}, "vacancy's_formation_energy_with_no_guest_eV": {"PBEsol": 1.72, "RPBE": 1.43}, "log10_of_the_hop's_rate_per_s": {"100 °C": {"r²SCAN": -8.6, "PBEsol": -12.0, "RPBE": -6.8, "spread": 5.2}, "400 °C": {"r²SCAN": 1.3, "PBEsol": -0.7, "RPBE": 2.2, "spread": 2.9}}, "in_r²SCAN": {"with_no_vacancy": {"distance_from_the_site_Å": 0.0, "neighbours": {"N": {"count": 2, "shortest_Å": 2.04, "mean_Å": 2.32}, "Si": {"count": 3, "shortest_Å": 2.48, "mean_Å": 2.56}, "W": {"count": 8, "shortest_Å": 2.84, "mean_Å": 3.01}}, "charge_e": 0.66, "volume_Å³": 14.4, "moment_μB": 0.0}, "at_the_start": {"neighbours": {"N": {"count": 2, "shortest_Å": 2.08, "mean_Å": 2.14}, "Si": {"count": 3, "shortest_Å": 2.47, "mean_Å": 2.6}, "W": {"count": 6, "shortest_Å": 2.8, "mean_Å": 2.92}}, "charge_e": 0.69, "volume_Å³": 14.5, "moment_μB": 0.0, "atoms_near": "N -0.22 -0.02 -2.07; N 1.46 -1.56 0.53; Si -1.27 0.83 1.94; Si 1.34 2.26 -0.25; Si -2.44 0.92 -0.65; W -0.27 -2.77 0.33; W 2.66 0.16 0.89; W -2.46 -1.25 0.71; W 1.66 0.64 -2.29; W 0.62 -0.99 2.65; W -0.26 -1.90 -2.59"}, "at_the_top": {"neighbours": {"Si": {"count": 2, "shortest_Å": 2.46, "mean_Å": 2.52}, "W": {"count": 6, "shortest_Å": 2.55, "mean_Å": 2.85}}, "charge_e": 0.25, "volume_Å³": 17.9, "moment_μB": 0.0, "atoms_near": "Si -2.16 -1.01 0.61; W 2.10 1.41 0.36; Si 0.45 0.97 -2.34; W 1.95 -1.71 -0.34; W -0.22 2.66 -0.14; N 0.43 -1.19 2.72; W -2.80 1.18 -0.38; W -0.11 -2.75 1.41; W 2.22 -0.68 2.07; N -1.72 2.62 -1.50; N 0.74 -3.34 -0.65"}, "moving_most_across_the_top": "the guest", "at_the_end": {"neighbours": {"N": {"count": 1, "shortest_Å": 2.13, "mean_Å": 2.13}, "Si": {"count": 2, "shortest_Å": 2.36, "mean_Å": 2.55}, "W": {"count": 9, "shortest_Å": 2.72, "mean_Å": 2.98}}, "charge_e": 0.43, "volume_Å³": 15.4, "moment_μB": 0.0}, "jump_Å": 3.0, "neighbours_left_behind": 7, "other_atoms_that_moved_over_1_Å": [], "band": [[0.0, 0.0], [0.1, 0.15], [0.5, 0.42], [0.8, 0.66], [1.3, 1.38], [1.8, 1.52], [2.0, 1.53], [2.2, 1.58], [2.6, 0.87], [3.0, -0.13], [3.0, -0.31]], "moved_with_spin": false, "rise_in_the_cell's_pressure_from_start_to_top_GPa": 1.25, "estimated_change_at_a_relaxed_volume_eV": {"barrier": 0.0}}}], "run_times": ["r²SCAN relaxations and elastic bands in our DFT code, for a hop into a vacancy, 8 runs (109 atoms): 31 to 70 s each on one H200.", "searches for lower electronic states, and single points in r²SCAN, PBEsol and RPBE, in our DFT code, 4 runs (109 atoms): 2,200 to 2,543 s each on 16 vCPUs (AMD EPYC).", "a search for paths on the learned potential PET-MAD-S 1.6, 4 runs (109 atoms): 859 to 1,083 s each on 4 vCPUs (AMD EPYC).", "searches for lower electronic states, and single points in r²SCAN, PBEsol and RPBE, in our DFT code, 11 runs (109 to 110 atoms): 29 to 105 s each on one H200.", "r²SCAN relaxations in our DFT code, of a guest on the host's site, 4 runs (110 atoms): 116 to 166 s each on 8 vCPUs (AMD EPYC).", "r²SCAN relaxation of an element's crystal in our DFT code, 2 runs (1 atoms): 9 s each on 8 vCPUs (AMD EPYC).", "PBEsol relaxation of an element's crystal in our DFT code, 2 runs (1 atoms): 7 s each on 8 vCPUs (AMD EPYC).", "RPBE relaxation of an element's crystal in our DFT code, 2 runs (1 atoms): 6 to 8 s each on 8 vCPUs (AMD EPYC)."]}